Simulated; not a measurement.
{"formula": "ZnSnO3", "space_group": "R-3", "property": "point defect", "of": {"defect": "Al on Sn's site"}, "method": {"name": "r²SCAN supercell at one k-point, searched from several starting structures in PBEsol, relaxed in VASP, given its energies by single points in our DFT code, corrected for its size, and set against HSE06's band edges", "program": "VASP 6.6.1 for the supercells' structures, with our DFT code for their energies, our DFT code for the band edges and the permittivity, and pydefect 0.10.1 for the correction", "known_error": "Twenty-four acceptors' levels were 0.26 eV from measured ones on average, and mostly too deep, and localised holes were up to 0.8 eV too deep; formation energies were 0.5 eV off for Schottky and Frenkel pairs, nearly all in halides, and a like calculation of neutral oxygen vacancies was 0.8 eV off. All those tests but the oxygen vacancies' had VASP's energies for the supercells, and not our DFT code's. The cells weren't relaxed again in our DFT code, which would usually change the energies only slightly. A capture's relaxation and emission peak are more sensitive to that."}, "notes": ["Charges from +1 to −1 were calculated, in a supercell of 80 atoms whose images lie 10.6 Å apart. There, at one mean-value k-point, away from Γ, VASP relaxed nine defect structures with PBEsol, and then, with r²SCAN, the best at each charge that the defect held. A relaxation stops, often at its first step in the second functional, once it is predicted to gain under 4 meV more in the first or 8 meV in the second, and that gain is counted. One that runs out of steps may have up to 50 meV left. The size correction (after Kumagai and Oba) uses a static permittivity of 11.8 to 17.7 by axis.", "The remaining notes are on the crystal's structure and ground state.", "A real form can lie above another if it is made at high pressure or temperature. DFT can also misrank two forms, as r²SCAN puts rutile above anatase, and hcp Co above bcc.", "The gap of an oxide of Zn, Cd, In or tetravalent Sn in r²SCAN is often half the real one."], "caution": "Some of these results are doubtful; see the notes after them.", "values": {"host_band_gap_eV": 3.35, "stable_charges": [0, -1], "further_charges_may_be_stable": true, "transition_levels": [{"charges": "0/-1", "above_valence_band_eV": 1.21, "below_conduction_band_eV": 2.15, "kind": "hole localised at the defect"}], "formation_energy_with_fermi_level_at_valence_band_top_eV": {"+1": null, "0": 2.15, "-1": 3.35}, "formation_energy_with_fermi_level_in_mid_gap_eV": 1.68, "growth_for_these_energies": {"favours_the_defect": "most", "chemical_potentials_from_elements_at_0_K_eV": {"Al": -6.85, "Sn": -3.41}, "in_equilibrium_with": ["the phases into which the crystal would decompose, in its place", "O₂ gas at 1000 K and 1 bar", "solid SnO₂ from the Materials Project", "solid ZnO from the Materials Project", "solid ZnAl₂O₄ from the Materials Project"]}, "unpaired_electrons": {"0": 1, "-1": 0}, "capture_of_a_carrier": {"charge_before": 0, "captures": "electron", "zero_phonon_line_eV": 2.15, "relaxation_energy_eV": 1.17, "mean_phonon_energy_meV": 53, "huang_rhys_factor": 21.8, "classical_barrier_to_nonradiative_capture_eV": 0.21, "emission_peak_if_radiative_eV": 0.98, "emission_width_at_300_K_eV": 0.67}}, "structure": {"cell": {"a": 5.3, "c": 14.058}, "sites": [["Zn", "6c", 0, 0, 0.1351], ["Sn", "6c", 0, 0, 0.3503], ["O", "18f", 0.0074, 0.3061, 0.2519]], "relaxed_in": "r²SCAN", "starting_structure": "a calculated one from the Materials Project"}, "ground_state": {"method": "r²SCAN", "program": "our DFT code", "energy_above_hull_meV_per_atom": 55, "magnetic_order": "none"}, "notes_on_the_results": {"notes": ["Aligned by the mean electrostatic potential, HSE06's valence-band top lies 0.91 eV below r²SCAN's, and its conduction-band bottom 0.24 eV above r²SCAN's, whose gap is 2.21 eV with the supercell's settings. These values leave out spin–orbit coupling, which hardly changes the ground state's gap. Unless it is said below, a deep level stays put while those edges move, so its depth changes by that edge's shift.", "The formation energies and levels are from single points in our DFT code with r²SCAN, at the same k-point, on the structures that VASP relaxed: the perfect cell's and the defect's at charges of +1, 0 and −1, and also as the trapped hole distorts it. The elements' energies are our DFT code's too, as the chemical potentials are. The structures, the spins, the orbitals that decide which states count and the relaxation that follows a capture are VASP's. So are r²SCAN's own gap and band edges above, and the energy by which the perfect crystal traps a carrier, which therefore compares only roughly with the energies here.", "At the level (0/−1) the hole is localised on a pair of O that were 2.78 Å apart. Its energy is taken from the orbital that it empties, in the distorted cell with that orbital filled, since r²SCAN would spread it out, and moves with the valence-band top from r²SCAN to HSE06. It isn't known whether the defect can turn positive, since no starting structure put a second hole into the first one's distortion.", "At a charge of −1, it has 6 O at 1.90 to 2.00 Å, where Sn had 6 O at 2.04 to 2.12 Å. At a charge of 0 the defect has the localised hole. It is shared by two O, which close from 2.78 to 2.43 Å and hold 58% and 27% of its orbital.", "At a charge of +1 it or the atoms near it can rearrange, but the best such structure that was found didn't come out stable: it has 6 O at 1.81 to 2.01 Å, where Sn had 6 O at 2.04 to 2.12 Å, and lies 0.4 Å off the site, and one O atom has moved 0.7 Å towards the defect's site.", "These energies put the crystal 55 meV per atom above its competing phases of other formulas, so it is taken as level with them, which narrows the chemical potentials' range or fixes them.", "At a charge of 0 the defect can capture an electron from the conduction-band bottom, which frees 2.15 eV. The atoms then move, by 3.0 amu^½ Å in mass-weighted distance, and give 1.17 eV to phonons, so the emission peaks at 0.98 eV. Of that relaxation, 0.33 eV is the correction for the cell's size, mostly for the ions' polarisation beyond it. The motion and its forces are only those within the cell. By the forces that set off that motion, the phonons' mean energy is 53 meV, and so the Huang–Rhys factor is 22. That makes the band 0.59 eV wide at half its height in the cold, and 0.67 eV at 300 K. The two states' parabolas cross 0.21 eV up, which is the classical barrier to capture without light. Any error in HSE06's gap passes into these energies. Stiff modes rule the phonons' mean energy, so the Huang–Rhys factor is a lower bound. In our tests in GaN, this method's emission peaks were 0.15 to 0.9 eV too low.", "By this method a hole also traps itself in the perfect crystal, by 0.32 eV, so no more than the rest of its depth binds it to the defect.", "O₂ is taken as no richer than at 1000 K and 1 bar, and all else is at 0 K. No growth is in equilibrium with so unstable a crystal. Its own atoms' chemical potentials are on average 0.06 eV higher than those that are used, and one element's may be many times that, which would shift the formation energies, but not the levels.", "Only the nearest neighbours are listed, so longer bonds may be left out. HSE06 often makes so wide a gap too narrow, by a few tenths of an eV or, in the widest, by over 2 eV, so levels may lie further from one edge or both than is given, and one just inside the true gap may be missed. The edges' error also passes into the formation energies of charged states, and of those with a shallow or localised carrier.", "With two or more holes, this defect may have a lower structure than the search found, since two O atoms can then bond, and not every pair was tried. So the values that this is likeliest to change aren't given, and the others are for the structures that were found.", "The remaining notes are on the crystal's structure and ground state.", "Another structure of this formula, one from the Materials Project in space group R3c, lies 23 meV per atom below the crystal."]}, "run_times": {"this_property": ["Our DFT code, r²SCAN single point, 6 runs: from 5 s (10 atoms, 98 k-points) to 41 s (80 atoms, 1 k-point, spin-polarised) on 4 vCPUs, summing to 2.2 min.", "Our DFT code, HSE06 single point with band energies (10 atoms, 98 k-points, bands at 1 k-point): 27 s on 16 vCPUs (AMD EPYC).", "Our DFT code, r²SCAN single point with band energies, 2 runs (10 atoms, 196 k-points): 6 s (bands at 18 k-points) and 8 s (bands at 4 k-points) on 4 vCPUs.", "Our DFT code, r²SCAN DFPT Γ-point phonons, permittivity and Born charges with their ground state (10 atoms, 5×5×5 k-mesh, further k-points of its own for the field's response): 19 s on 16 vCPUs (AMD EPYC).", "pydefect, finite-size charge corrections, 14 runs: 2 to 4 s each on 4 vCPUs, summing to 36 s.", "Its runs, timed or not, include those on the perfect crystal, and any on an element, but not those behind its hull of competing phases."]}}